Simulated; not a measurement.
{"formula": "Ba3LaIrO6", "space_group": "R-3c", "property": "Mössbauer parameters", "of": {"nucleus": "193Ir"}, "method": {"name": "r²SCAN", "program": "dft", "known_error": "These runs use's own PAW data, which differ from the ground state's."}, "notes": ["Spin–orbit coupling is left out, which can move the gradients at and beside Ir. In our tests it moved some heavy elements' by next to nothing, and Bi's in Bi₂Se₃ by over half.", "The remaining notes are on the crystal's structure and ground state.", "In our tests on compounds of Rh, Ir, Pd, Pt or Au with oxygen or a halogen, the gap in r²SCAN was typically 30 to 50% narrower than HSE06's, which may itself be too wide.", "With spin–orbit coupling a gap in r²SCAN is usually too narrow, so it needn't be nearer the real one than the gap without."], "structure": {"cell": {"a": 10.362, "c": 11.957}, "sites": [["Ba", "18e", 0.3686, 0, 0.25], ["La", "6a", 0, 0, 0.25], ["Ir", "6b", 0, 0, 0], ["O", "36f", 0.0203, 0.174, 0.3932]], "relaxed_in": "r²SCAN", "starting_structure": "a guess, made by putting other elements into another crystal's structure, and relaxing or resizing it with learned potentials"}, "values": {"sites": {"Ir": {"isomer_shift_mm_per_s": -1.92, "quadrupole_splitting_mm_per_s": 0.84, "Vzz_1e21_V_per_m2": 5.46, "asymmetry": 0, "Vzz_axis": "along c"}}}, "ground_state": {"method": "r²SCAN", "program": "dft", "energy_above_hull_meV_per_atom": 0, "magnetic_order": "none"}, "notes_on_the_results": {"notes": ["The parameters are for atoms at rest. Velocities are for the γ ray of 73 keV. The splitting has the sign of eQVzz, for the ground level's tabulated quadrupole moment Q of +751 mb (Stone, IAEA, INDC(NDS)-0833, 2021).", "By Löwdin's projections in the DFT code, Ir's d orbitals hold 7.35 electrons, and dxy + dx²−y² − (dxz + dyz)/2 − dz² is +0.10, with z along the axis of Vzz. These counts move charge from anions to cations, so they compare only between sites with like neighbours, and to about 0.03 electron. A positive imbalance makes Vzz more positive, but uneven p orbitals, which aren't counted, often outweigh it.", "The isomer shift is against Ir metal, from the density at the nucleus by a straight line that is fitted to the measured shifts of 7 sites. So few sites make the known error itself unsure, and five of them are complex ions, which we calculated in salts of our own choice."]}, "run_times": {"this_property": ["r²SCAN single point with electric field gradients (22 atoms, 112 k-points): 50 s on 4 vCPUs (Intel Xeon).", "r²SCAN single point (22 atoms, 112 k-points): 33 s on 4 vCPUs (AMD EPYC).", "Together these used 5.5 vCPU-minutes."]}}